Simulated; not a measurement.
{"formula": "Sc6Zr3In", "space_group": "P2_1/m", "property": "relaxed structure and formation energy", "method": {"name": "r²SCAN", "program": "dft", "known_error": "On alloys and other crystals with few anions or none in our tests, it missed measured formation enthalpies by 0.05 eV per atom and volumes by 1.5% on average. Its competing phases and elements may have used any of our builds. Put on one zero, their energies agreed within 0.13 meV per atom in nine of ten, but about one magnetic run in fifty ended in another state."}, "notes": ["A learned potential took the relaxation's first steps, and DFT finished it. No distortion of lower symmetry was looked for, except any that an order of spins or orbitals brings, so the crystal may be unstable against one.", "The hull is built from a list of measured and predicted phases of these elements, in the same method. Most of those were relaxed by a learned potential and then loosely by DFT, which in a few left the potential's cell as it was.", "In our tests the cohesive energies of 22 transition metals missed by 0.4 eV per atom on average, and a compound carries its elements' errors in proportion.", "The states at the Fermi level are averaged over about 0.1 eV.", "A label such as Sc1 counts that element's sites, in the structure's order.", "The formation energy is relative to hcp Sc (ferromagnetic in r²SCAN, unlike the real metal; the moments lower that metal by about 40 meV per Sc atom), ω-Zr (lower in r²SCAN than its usual form) and tetragonal In.", "Our list of phases has no other structure of this formula, so none was compared."], "caution": "Some of these results are doubtful; see the notes after them.", "values": {"formation_energy_eV_per_atom": -0.085, "energy_above_hull_meV_per_atom": 75, "cohesive_energy_eV_per_atom": 4.45, "band_gap_eV": 0.0, "states_at_fermi_level_per_eV_per_atom": 0.78, "unenhanced_sommerfeld_coefficient_mJ_per_K2_per_mol_of_atoms": 1.83, "density_g_per_cm3": 4.61, "volume_Å3_per_atom": 23.72, "magnetic_order": "ferromagnetic", "kind_of_order_is_decided_in_this_method": false, "net_moment_μB_per_formula_unit": 0.1, "dimensions_of_bonding": 3, "is_polar": false, "nearest_neighbours_Å": {"Sc–Zr": 2.87, "Sc–In": 3.04, "Sc–Sc": 3.13}, "neighbours": {"Sc1": "5 Zr (1 at 3.09, 2 at 3.30 and 2 at 3.37 Å) and 8 Sc (2 at 3.20, 2 at 3.22 and 4 at 3.29 Å)", "Sc2": "4 Zr (1 at 2.87, 1 at 2.89 and 2 at 3.34 Å), 1 In at 3.04 Å and 6 Sc (2 at 3.20, 2 at 3.22 and 2 at 3.30 Å)", "Sc3": "9 Sc at 3.13 to 3.62 Å, 2 Zr at 3.23 Å and 2 In at 3.28 Å", "Sc4": "3 Zr (1 at 2.99 and 2 at 3.23 Å), 8 Sc at 3.20 to 3.45 Å and 2 In at 3.36 Å", "Sc5": "3 Zr (1 at 3.02 and 2 at 3.15 Å), 1 In at 3.17 Å and 8 Sc at 3.20 to 3.39 Å [anticuboctahedron]", "Sc6": "4 Zr (1 at 2.88, 1 at 3.07 and 2 at 3.24 Å), 5 Sc (1 at 3.13, 2 at 3.20 and 2 at 3.28 Å) and 2 In at 3.24 Å", "Zr1": "9 Sc at 2.87 to 3.30 Å and 2 Zr at 3.20 Å", "Zr2": "7 Sc at 2.88 to 3.37 Å and 4 Zr (2 at 3.15 and 2 at 3.20 Å)", "Zr3": "5 Sc (1 at 3.07, 2 at 3.24 and 2 at 3.34 Å), 6 Zr (2 at 3.15, 2 at 3.20 and 2 at 3.33 Å) and 2 In at 3.48 Å", "In": "8 Sc at 3.04 to 3.36 Å, 2 In at 3.20 Å and 2 Zr at 3.48 Å [anticuboctahedron]"}, "lowest_mixture_of_other_formulas": [{"formula": "Sc3In", "space_group": "P6_3/mmc", "share_of_atoms": 0.4, "formation_energy_eV_per_atom": -0.382, "structure_is_from": "the Materials Project"}, {"formula": "ScZr8", "space_group": "P6/mmm", "share_of_atoms": 0.338, "formation_energy_eV_per_atom": -0.02, "structure_is_by_analogy": true}, {"formula": "Sc", "share_of_atoms": 0.263}], "energy_above_that_mixture_meV_per_atom": 75}, "structure": {"cell": {"a": 10.174, "b": 3.202, "c": 15.353, "beta": 108.43}, "sites": [["Sc", "2e", 0.0373, 0.25, 0.0983], ["Sc", "2e", 0.1471, 0.25, 0.8006], ["Sc", "2e", 0.4322, 0.25, 0.389], ["Sc", "2e", 0.5584, 0.25, 0.1048], ["Sc", "2e", 0.6669, 0.25, 0.8161], ["Sc", "2e", 0.7484, 0.25, 0.5005], ["Zr", "2e", 0.2565, 0.25, 0.9975], ["Zr", "2e", 0.8547, 0.25, 0.6982], ["Zr", "2e", 0.9665, 0.25, 0.4004], ["In", "2e", 0.3513, 0.25, 0.6927]], "relaxed_in": "r²SCAN", "before_relaxation": {"source": "a calculated one from the Alexandria database", "space_group": "P2_1/m", "cell": {"a": 10.16, "b": 3.197, "c": 15.343, "beta": 108.59}, "sites": [["Sc", "2e", 0.0373, 0.25, 0.0987], ["Sc", "2e", 0.1473, 0.25, 0.8001], ["Sc", "2e", 0.4303, 0.25, 0.3896], ["Sc", "2e", 0.5589, 0.25, 0.1019], ["Sc", "2e", 0.6659, 0.25, 0.8167], ["Sc", "2e", 0.7482, 0.25, 0.5], ["Zr", "2e", 0.2541, 0.25, 0.9979], ["Zr", "2e", 0.8538, 0.25, 0.699], ["Zr", "2e", 0.9686, 0.25, 0.4009], ["In", "2e", 0.3519, 0.25, 0.6932]]}}, "notes_on_the_results": {"notes": ["Another state ties with parallel spins, which are shown by convention.", "The magnetic order is undecided, since the lowest states are too close to rank with confidence. DFT often gives a metal weak moments that the real one lacks, so this one's may not be real."]}, "run_times": {"relaxation_and_ground_state": ["The learned potential PET-MAD, first guess at the structure, which DFT may not use (20 atoms): 10 s on 4 vCPUs (Intel Xeon).", "r²SCAN single point (20 atoms, 24 k-points, spin-polarised): 3.9 min on 4 vCPUs (Intel Xeon).", "r²SCAN single point, 16 runs: from 13 s (20 atoms, 96 k-points, light settings) to 3.7 min (40 atoms, 48 k-points, spin-polarised, light settings) on 16 vCPUs (Intel Xeon), summing to 30 min.", "r²SCAN relaxation (20 atoms, 84 k-points, spin-polarised, 7 steps): 2.4 min on 16 vCPUs (Intel Xeon).", "r²SCAN single point with band energies (20 atoms, 192 k-points, bands at 162 k-points, spin-polarised): 4.2 min on 16 vCPUs (Intel Xeon).", "Together these used 10 vCPU-hours."]}}